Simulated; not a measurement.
{"formula": "Fr2LiVS4", "space_group": "Fddd", "property": "relaxed structure and formation energy", "method": {"name": "r²SCAN+rVV10", "program": "dft", "known_error": "On compounds with a large volume per atom in our tests, it missed measured formation enthalpies by 0.06 eV per atom and volumes by 1.7% on average."}, "notes": ["DFT took every step of the relaxation. No distortion of lower symmetry was looked for, except any that an order of spins or orbitals brings, so the crystal may be unstable against one.", "The values with spin–orbit coupling rest on a further run, with no atom moved. All the others leave it out.", "The hull is built from a list of measured and predicted phases of these elements, in the same method. Most of those were relaxed by a learned potential and then loosely by DFT, which in a few left the potential's cell as it was.", "Our list of phases has no other structure of this formula, so none was compared.", "Nearly all the compounds of Fr from which the hull is built are copies of like elements' compounds, so a missing competing phase is likelier than usual.", "Francium has no stable isotope, so this crystal is radioactive.", "The gap in r²SCAN+rVV10 is typically 20 to 30% too narrow, by our tests."], "values": {"formation_energy_eV_per_atom": -1.385, "energy_above_hull_meV_per_atom": 0, "band_gap_eV": 1.86, "gap_is_direct": true, "least_direct_gap_eV": 1.86, "density_g_per_cm3": 4.19, "volume_Å3_per_atom": 31.3, "magnetic_order": "none", "formation_energy_with_spin_orbit_eV_per_atom": -1.387, "band_gap_with_spin_orbit_eV": 1.86, "least_direct_gap_with_spin_orbit_eV": 1.86, "dimensions_of_bonding": 3, "is_polar": false, "nearest_neighbours_Å": {"V–S": 2.15, "Li–S": 2.4, "Fr–S": 3.58}, "neighbours": {"Fr": "8 S at 3.58 to 3.88 Å", "Li": "4 S at 2.40 Å [LiS₄ tetrahedron, angles 93 to 118°]", "V": "4 S at 2.15 Å [VS₄ tetrahedron]", "S": "1 V at 2.15 Å, 1 Li at 2.40 Å and 4 Fr at 3.58 to 3.88 Å"}, "shortest_distances_of_other_pairs_Å": {"Li–V": 2.92}, "lowest_mixture_of_other_formulas": [{"formula": "Fr3VS4", "space_group": "Pnma", "share_of_atoms": 0.667, "formation_energy_eV_per_atom": -1.396, "structure_is_by_analogy": true}, {"formula": "Li2S", "space_group": "Fm-3m", "share_of_atoms": 0.15, "formation_energy_eV_per_atom": -1.511, "structure_is_from": "the Materials Project"}, {"formula": "LiVS2", "space_group": "P-3m1", "share_of_atoms": 0.1, "formation_energy_eV_per_atom": -1.38, "structure_is_from": "the Materials Project"}, {"formula": "VS4", "space_group": "C2/c", "share_of_atoms": 0.083, "formation_energy_eV_per_atom": -0.661, "structure_is_from": "the Materials Project"}], "energy_above_that_mixture_meV_per_atom": -35}, "structure": {"origin_choice": 2, "cell": {"a": 5.849, "b": 13.879, "c": 24.68}, "sites": [["Fr", "16g", 0.125, 0.125, 0.4477], ["Li", "8a", 0.125, 0.125, 0.125], ["V", "8b", 0.125, 0.125, 0.625], ["S", "32h", 0.092, 0.2866, 0.9247]], "relaxed_in": "r²SCAN+rVV10", "before_relaxation": {"source": "a guess, made by putting other elements into another crystal's structure, with its cell estimated from like compounds, by learned potentials and a fit to DFT's volumes", "space_group": "Fddd", "origin_choice": 2, "cell": {"a": 6.002, "b": 14.185, "c": 25.071}, "sites": [["Fr", "16g", 0.125, 0.125, 0.4478], ["Li", "8a", 0.125, 0.125, 0.125], ["V", "8b", 0.125, 0.125, 0.625], ["S", "32h", 0.089, 0.2867, 0.9244]]}}, "notes_on_the_results": {"notes": ["Through its 4 S, Li shares edges with 2 V. Through its 4 S, V shares edges with 2 Li. That count leaves out Fr.", "The formation energy is relative to bcc Fr (a calculated form, as the solid has never been made), bcc Li, bcc V and orthorhombic S₈.", "The relaxed crystal is itself among the listed phases, one built by analogy with a form of Cs₂LiVS₄.", "No moments survive from a start with parallel spins.", "The band gap is direct, at Γ."]}, "run_times": {"relaxation_and_ground_state": ["r²SCAN+rVV10 single point, 2 runs (16 atoms): 57 s (15 k-points) and 3.0 min (20 k-points, spin-polarised) on 4 vCPUs (Intel Xeon).", "r²SCAN+rVV10 single point (16 atoms, 80 k-points): 23 s on 16 vCPUs (Intel Xeon).", "r²SCAN+rVV10 relaxation (16 atoms, 20 k-points, 6 steps): 81 s on 16 vCPUs (Intel Xeon).", "r²SCAN+rVV10 single point with band energies (16 atoms, 20 k-points, bands at 45 k-points): 26 s on 16 vCPUs (Intel Xeon).", "r²SCAN+rVV10 single point with band energies (16 atoms, 20 k-points, bands at 4 k-points): 75 s on 4 vCPUs (Intel Xeon).", "r²SCAN+rVV10+SOC single point with band energies (16 atoms, 15 k-points, bands at 7 k-points): 44 s on 16 vCPUs (AMD EPYC).", "Together these used 67 vCPU-minutes."]}}